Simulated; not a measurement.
{"formula": "C7H7Cl5Ru", "space_group": "P-1", "property": "electric field gradients and quadrupole couplings", "method": {"name": "r²SCAN+rVV10", "program": "dft", "known_error": "In our tests on 74 crystals, 83 quadrupole couplings of various elements lay typically 10% from the measured ones, and within 25% four times in five, though small ones can be far off."}, "notes": ["The gradients are for atoms at rest. Vzz is the tensor's principal value of largest size. A coupling is the size of eQVzz/h, for the isotope's tabulated quadrupole moment Q (Stone, IAEA, INDC(NDS)-0833, 2021). A site's number counts its element's sites in the structure's order.", "Our tests had no ²H. Where water or a CH₃, NH₃ or NH₄ group turns, a measured coupling is an average, and can be far smaller.", "The remaining notes are on the crystal's structure and ground state.", "In a crystal of molecules, the gap in r²SCAN+rVV10 was typically 35 to 45% narrower than by G₀W₀ in our tests."], "caution": "Some of these results are doubtful; see the notes after them.", "structure": {"cell": {"a": 7.935, "b": 8.098, "c": 9.611, "alpha": 68.92, "beta": 69.46, "gamma": 86.28}, "sites": [["Ru", "2i", 0.1103, 0.4467, 0.3168], ["C", "2i", 0.199, 0.3621, 0.1154], ["C", "2i", 0.219, 0.2235, 0.2479], ["C", "2i", 0.2762, 0.5359, 0.0678], ["C", "2i", 0.2776, 0.0811, 0.775], ["C", "2i", 0.3176, 0.2601, 0.3333], ["C", "2i", 0.3717, 0.5695, 0.1559], ["C", "2i", 0.3964, 0.4313, 0.2875], ["H", "2i", 0.1134, 0.3401, 0.0564], ["H", "2i", 0.1505, 0.0939, 0.2905], ["H", "2i", 0.1872, 0.1856, 0.7498], ["H", "2i", 0.2511, 0.6431, 0.9723], ["H", "2i", 0.3209, 0.1574, 0.4416], ["H", "2i", 0.4162, 0.7047, 0.129], ["H", "2i", 0.4611, 0.4596, 0.3593], ["Cl", "2i", 0.0562, 0.707, 0.398], ["Cl", "2i", 0.1784, 0.5123, 0.7129], ["Cl", "2i", 0.226, 0.9017, 0.7286], ["Cl", "2i", 0.2456, 0.0099, 0.9811], ["Cl", "2i", 0.4985, 0.8293, 0.3435]], "relaxed_in": "r²SCAN+rVV10", "starting_structure": "a measured one from the Crystallography Open Database"}, "values": {"sites": {"Ru": {"Vzz_1e21_V_per_m2": 8.62, "asymmetry": 0.98, "isotope": "101Ru", "quadrupole_coupling_size_MHz": 95.9, "highest_NQR_line_MHz": 25.5}, "C1": {"Vzz_1e21_V_per_m2": 3.75, "asymmetry": 0.21}, "C2": {"Vzz_1e21_V_per_m2": 2.84, "asymmetry": 0.16}, "C3": {"Vzz_1e21_V_per_m2": 2.83, "asymmetry": 0.26}, "C4": {"Vzz_1e21_V_per_m2": -4.42, "asymmetry": 0.07}, "C5": {"Vzz_1e21_V_per_m2": 3.65, "asymmetry": 0.19}, "C6": {"Vzz_1e21_V_per_m2": 3.57, "asymmetry": 0.18}, "C7": {"Vzz_1e21_V_per_m2": 2.99, "asymmetry": 0.28}, "H1": {"Vzz_1e21_V_per_m2": 2.8, "asymmetry": 0.04, "isotope": "2H", "quadrupole_coupling_size_MHz": 0.194, "highest_NQR_line_MHz": 0.147}, "H2": {"Vzz_1e21_V_per_m2": 2.82, "asymmetry": 0.06, "isotope": "2H", "quadrupole_coupling_size_MHz": 0.195, "highest_NQR_line_MHz": 0.149}, "H3": {"Vzz_1e21_V_per_m2": 2.49, "asymmetry": 0.02, "isotope": "2H", "quadrupole_coupling_size_MHz": 0.172, "highest_NQR_line_MHz": 0.13}, "H4": {"Vzz_1e21_V_per_m2": 2.84, "asymmetry": 0.06, "isotope": "2H", "quadrupole_coupling_size_MHz": 0.196, "highest_NQR_line_MHz": 0.15}, "H5": {"Vzz_1e21_V_per_m2": 2.83, "asymmetry": 0.04, "isotope": "2H", "quadrupole_coupling_size_MHz": 0.196, "highest_NQR_line_MHz": 0.149}, "H6": {"Vzz_1e21_V_per_m2": 2.81, "asymmetry": 0.03, "isotope": "2H", "quadrupole_coupling_size_MHz": 0.194, "highest_NQR_line_MHz": 0.147}, "H7": {"Vzz_1e21_V_per_m2": 2.82, "asymmetry": 0.07, "isotope": "2H", "quadrupole_coupling_size_MHz": 0.195, "highest_NQR_line_MHz": 0.149}, "Cl1": {"Vzz_1e21_V_per_m2": -15.0, "asymmetry": 0.44, "Vzz_axis": "at 90° to its shortest bond (to Ru)", "isotope": "35Cl", "quadrupole_coupling_size_MHz": 29.7, "highest_NQR_line_MHz": 15.3}, "Cl2": {"Vzz_1e21_V_per_m2": 16.4, "asymmetry": 0.2, "Vzz_axis": "towards a neighbouring Ru", "isotope": "35Cl", "quadrupole_coupling_size_MHz": 32.3, "highest_NQR_line_MHz": 16.3}, "Cl3": {"Vzz_1e21_V_per_m2": 37.8, "asymmetry": 0.03, "Vzz_axis": "towards a neighbouring C", "isotope": "35Cl", "quadrupole_coupling_size_MHz": 74.7, "highest_NQR_line_MHz": 37.3}, "Cl4": {"Vzz_1e21_V_per_m2": 37.6, "asymmetry": 0.01, "Vzz_axis": "towards a neighbouring C", "isotope": "35Cl", "quadrupole_coupling_size_MHz": 74.3, "highest_NQR_line_MHz": 37.1}, "Cl5": {"Vzz_1e21_V_per_m2": 38.2, "asymmetry": 0.03, "Vzz_axis": "towards a neighbouring C", "isotope": "35Cl", "quadrupole_coupling_size_MHz": 75.4, "highest_NQR_line_MHz": 37.7}}}, "ground_state": {"method": "r²SCAN+rVV10", "program": "dft", "energy_above_hull_meV_per_atom": 158, "magnetic_order": "none"}, "notes_on_the_results": {"notes": ["By Löwdin's projections, Cl3's p orbital along the axis of Vzz holds 1.23 electrons, and the two across it 1.94 each on average; Cl4's p orbital along the axis of Vzz holds 1.25 electrons, and the two across it 1.95 each on average; Cl5's p orbital along the axis of Vzz holds 1.23 electrons, and the two across it 1.94 each on average. These counts move charge from anions to cations, so they compare only between sites with like neighbours, and to about 0.03 electron. In our tests such counts followed large changes of a gradient, but not always those of about 10%.", "Where the asymmetry is near 1, Vzz's sign and axis say little."]}, "run_times": {"this_property": ["r²SCAN+rVV10 single point with electric field gradients (40 atoms, 80 k-points): 12 s on 16 vCPUs (AMD EPYC).", "r²SCAN+rVV10 single point (40 atoms, 80 k-points): 31 s on 16 vCPUs (AMD EPYC).", "Together these used 11 vCPU-minutes."]}}